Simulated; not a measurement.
{"formula": "Rb4NiSbCl12", "space_group": "Cmmm", "property": "a calculation that gave no result", "of": {"calculation": "magnetocrystalline anisotropy", "settings": {"functional": "r2SCAN", "self-consistent": false}}, "method": {"name": "magnetocrystalline anisotropy, for the crystal as relaxed in r²SCAN+U+rVV10 (U = 2.4 eV on Ni)", "program": "dft"}, "notes": ["The remaining notes are on the crystal's structure and ground state.", "In our tests on five chlorides and bromides, the gap in r²SCAN with a U was up to 1.5 eV too narrow.", "r²SCAN+U+rVV10 can choose the wrong magnetic order, or give one to a crystal that really has none.", "With a U, an order of the d orbitals can distort a crystal far more than it really does."], "caution": "The crystal's structure or ground state is in some doubt; see the notes after the results.", "structure": {"cell": {"a": 9.721, "b": 9.973, "c": 9.934}, "sites": [["Rb", "8m", 0.25, 0.25, 0.2217], ["Ni", "2a", 0, 0, 0], ["Sb", "2c", 0.5, 0, 0.5], ["Cl", "4g", 0.2311, 0, 0], ["Cl", "4h", 0.2544, 0, 0.5], ["Cl", "4i", 0, 0.246, 0], ["Cl", "4j", 0, 0.2598, 0.5], ["Cl", "4k", 0, 0, 0.234], ["Cl", "4l", 0, 0.5, 0.2595]], "relaxed_in": "r²SCAN+U+rVV10 (U = 2.4 eV on Ni)", "starting_structure": "a guess, made by putting other elements into another crystal's structure, and relaxing or resizing it with learned potentials"}, "ground_state": {"method": "r²SCAN+U+rVV10", "program": "dft", "energy_above_hull_meV_per_atom": 13, "magnetic_order": "ferromagnetic", "kind_of_order_is_decided_in_this_method": false}, "notes_on_the_results": {"notes": ["The anisotropy is not settled, since the spins' response to spin–orbit coupling could not be solved in second variation. Self-consistent runs, which don't need that response, weren't made.", "The remaining notes are on the crystal's structure and ground state.", "The crystal's relaxation began in space group P4/mmm with 18 atoms in the primitive cell, and didn't keep that symmetry.", "The magnetic order is undecided, since the lowest states are too close to rank with confidence."]}, "run_times": {"this_calculation": ["r²SCAN single point with force-theorem magnetic anisotropy, stopped by an error (18 atoms, 32 k-points, spin-polarised): 66 s on 16 vCPUs (Intel Xeon).", "r²SCAN single point, 2 runs (18 atoms, 32 k-points, spin-polarised): 83 to 91 s each on 4 vCPUs (Intel Xeon).", "pymatgen, Ewald sums of magnetic dipoles: 1 s on 4 vCPUs (AMD EPYC).", "Together these used 29 vCPU-minutes."]}}